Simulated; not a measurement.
{"formula": "HgCl", "space_group": "I4/mmm", "property": "the electronic and static permittivities, Born charges and optical vibrations at Γ", "method": {"name": "the dielectric response, starting from the crystal as relaxed in PBEsol", "program": "our DFT code", "run_in": "PBEsol", "as_run": ["Our DFT code calculated the response to a field and the vibrations at Γ by perturbation theory in PBEsol, for the relaxed crystal."], "by_quantity": ["birefringence: PBEsol, of the electrons alone, at long wavelengths; in size", "refractive index: PBEsol, of the electrons alone, at long wavelengths"], "in_general": "Perturbation theory gives the electronic permittivity and, except in most magnets, the Born charges. Where it can't take the ground state's functional, another stands in. Harmonic vibrations give the ions' part. Against measurements, r²SCAN's electronic permittivity was typically 5% off (HSE06's 2%), at worst 31% high or 66% low, and the top frequency 3%. Across 120 crystals, r²SCAN's static permittivity was typically 4% off below 20, and 21% above. Our DFT code gives the electrons' response and force constants. A repeat uses VASP. Our own scripts take slopes where runs give only forces or Berry phases, impose symmetry and sum rules, find the modes, and apply Gonze and Lee's formulas."}, "notes": ["Our DFT code calculated the response to a field and the vibrations at Γ by perturbation theory in PBEsol, for the relaxed crystal."], "structure": {"cell": {"a": 4.447, "c": 10.934}, "sites": [["Hg", "4e", 0, 0, 0.117], ["Cl", "4e", 0, 0, 0.3387]], "relaxed_in": "PBEsol", "starting_structure": "a measured one from the Crystallography Open Database"}, "values": {"electronic_permittivity": 5.21, "static_permittivity": 16.2, "refractive_index": 2.282, "birefringence": 0.618, "lowest_optical_vibration_at_Γ_in_cm⁻¹": 37, "highest_vibration_at_Γ_without_the_longitudinal_shift_in_cm⁻¹": 270, "highest_vibration_at_Γ_with_the_longitudinal_shift_in_cm⁻¹": 280}, "notes_on_the_results": {"notes": ["Electronic permittivity ε∞, with the ions held: 4.23 in the plane of a and b and 7.16 along c, with a mean of 5.21. Well below the gap and above the vibrations, the mean gives a refractive index of 2.282, and the birefringence is 0.618, with the higher index for a field along c.", "Born charges in e, as means over directions: Hg +1.67 (principal values +1.32, +1.32 and +2.36), Cl −1.67 (principal values −2.36, −1.32 and −1.32).", "Static permittivity, with the ions free and the cell held: 19.1 in the plane of a and b and 10.2 along c, with a mean of 16.2. Of the 11.0 that the ions add to the mean, 9.93 comes from the vibration at 60 cm⁻¹ (kinetic energy 85% Cl and 15% Hg) and 1.02 from that at 234 cm⁻¹ (85% Cl and 15% Hg). The polar vibrations' mean frequency, weighted by what each adds and taken over inverse squares, is 62 cm⁻¹.", "Optical vibrations at Γ, without the longitudinal shift, in cm⁻¹: 37 (×2), 60* (×2), 130 (×2), 157, 234*, 270. Those marked * are infrared-active. The lowest one's kinetic energy is 98% Hg, and the highest one's 70% Cl and 30% Hg. With the field that a long polar wave brings, the highest frequency in any direction is 280 cm⁻¹, and that vibration's kinetic energy is 85% Cl and 15% Hg."]}, "run_times": {"this_calculation": ["Our DFT code, PBEsol DFPT Γ-point phonons, permittivity and Born charges with their ground state (4 atoms, 75 k-points, 144-point k-mesh for the field's response in a reduced basis): 88 s on 4 vCPUs (AMD EPYC).", "Our DFT code, PBEsol DFPT Γ-point phonons with their ground state (4 atoms, 400 k-points): 29 s on 4 vCPUs (AMD EPYC).", "Together these used 7.8 vCPU-minutes."]}}